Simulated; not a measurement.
{"reaction": "[Sn(OH)₂(H₂O)₄]²⁺ + 2 H⁺ + 2 e⁻ ⇌ [Sn(H₂O)₅]²⁺ + H₂O", "what": "Reduction of Sn(IV) with only water's ligands, at a net charge of +2, to Sn(II), with a proton for each electron", "about": "An equilibrium in water at 25 °C and infinite dilution, of the sort that decides what wet etches, cleans and polishes dissolve and keep in solution. A complex here has one central atom, and is given in its lowest form found, with whatever number of bound waters that has. Ions and ligands are crossed to fill series, so many of these species would really precipitate, polymerise or react further, or form too slowly to be seen, and none of that is considered.", "series": ["Reduction of M(IV) with only water's ligands, at a net charge of +2, to M(II), with a proton for each electron", "Reduction of Sn(IV) with only water's ligands, at a net charge of q, to Sn(II), with a proton for each electron"], "method": {"solvent": "There are two models of the water, both inside a continuum. The fuller one gives each solute 12 explicit outer waters, beyond any that are bound to its centre. The other has no outer waters. The continuum has no hydrogen bonds, and hydrates small or highly charged ions too weakly, so without outer waters a reaction that neutralises charge is often too favourable by many powers of ten.", "structures": "The learned potential OrbMol-v2, with a cheap continuum and corrections from DFT, searched the number of bound waters, the donors, the protons' places, the shape and the conformation. The lowest forms were then relaxed in B3LYP-D4 by PySCF, in C-PCM water with SMD's radii, with def2-SVP on H to F, def2-TZVP on heavier atoms (less the main groups' f functions), and diffuse functions on N, chalcogens and halogens. They were ranked by their free energy in ωB97M-V, the main method, less 8 kJ/mol for each bound water, which is our estimate of its gain from outer waters. The lowest was given outer waters, as were any close second and any likely form with one or two more bound waters, which may last only among outer ones. The lowest of those was then taken, by that method and the potential's vibrations, or by DFT's own where those were in doubt. It's used in every method. The model with no outer waters uses the form from which that cluster was begun, which needn't be its own lowest. Except under its clusters, a species is described below as it is with no outer waters.", "outer_waters": "The learned potential searched about 250 arrangements of the outer waters on that form, and B3LYP-D4 relaxed the whole of the likeliest cluster in which the solute keeps its protons and ligands. Its vibrations are from one-sided differences of DFT's forces, less the potential's estimate of their anharmonic error. A solute X has the chemical potential of X(H₂O)₁₂, less that of (H₂O)₁₂ at a twelfth of the liquid's concentration. One minimum so stands for the liquid's many arrangements. Bound waters may come off as it relaxes, which leaves more than 12 outer ones, and those further ones are subtracted at water's own chemical potential. The solute's conformation isn't searched again among the waters, so it may keep an inner hydrogen bond that they would really open. A free ligand, or an ion with only water's ligands, usually has the mean of two or three independent searches. Any CCSD(T) value with outer waters is ωB97M-V's, plus what CCSD(T) changes in the reaction without them, in which each proton is for this counted as H₃O⁺ less H₂O. There is none if a species has another form among the waters.", "free_energies": "All methods share the terms for nuclear motion: a rigid rotor with B3LYP-D4's unscaled harmonic vibrations, from differences of its forces, with Grimme's free-rotor entropy for modes under about 100 cm⁻¹. Small imaginary wavenumbers, which waters' nearly free turns often give, count as real. The terms include the spin's multiplicity and the symmetry number, which for a complex and its clusters is that of its donors on the nearest ideal polyhedron, halved if it's chiral and its ligand isn't. A linear complex has the whole molecule's, if that is larger. Other forms, conformers and orbital degeneracy aren't counted. Solutes are at 1 mol/L, and water is the pure liquid.", "further_searches": "The outer waters of [Sn(H₂O)₅]²⁺ were searched three more times than usual, since its first result was in doubt, and it has the mean of the clusters that are given below.", "energies": "Final energies are single points by PySCF, in the def2-TZVPD basis with density fitting, in SMD's continuum of water at 25 °C, with SMD18's radii for Br and I and at least 2 Å for each metal. Elements past Kr have def2's scalar-relativistic core potentials, and there is no other relativity, no spin–orbit coupling and no counterpoise correction. The second continuum is C-PCM, with 1.2 times the van der Waals radii (1.32 Å for H, and at least 2.4 Å for metals) and no surface tensions. The values in a vacuum are on the same structures. There most ions with two or more negative charges don't bind their last electrons, which only the basis holds in. CCSD(T) is a composite estimate of its basis limit in a vacuum, with ωB97M-V's solvation energy added: Hartree–Fock in quadruple zeta, MP2's correlation extrapolated from triple and quadruple zeta (both by PySCF), and Psi4's DLPNO-CCSD(T) less its local MP2 in triple zeta, with its normal cut-offs, but for a tight one on pairs and looser ones on triples. The bases are jun-cc-pV(n+d)Z for H, B to F and Al to Cl, cc-pwCVnZ for the d block, and aug-cc-pwCVnZ less its highest diffuse shell for the heavier p block, with core potentials from Cu on. The d block's outer cores and the heavier p block's d shells are correlated, and other cores are frozen. On 14 small reactions of ours, the local approximation was 0.014 eV (0.6% of their mean size) from canonical CCSD(T) on average, and at most 0.04 eV (3%), and bound every complex a little too weakly.", "water": "With outer waters, a water molecule's chemical potential is the step from (H₂O)₁₂ to (H₂O)₁₃, by the means of about 16 searches of each. Without them, it's that of one molecule in the continuum, at 55.34 mol/L.", "electrons": "The electron is at the standard hydrogen electrode, with H₂ gas at 1 bar calculated in the same method.", "properties": "Charges, spins and Wiberg's bond orders are of ωB97M-V's orbitals in SMD, in intrinsic atomic orbitals that are built on the free atoms' Hartree–Fock orbitals. The frontier levels are that calculation's too, where the lowest empty one is often a diffuse state, and the dipole is about the centre of mass.", "tests": "Of 464 species that were searched again with twice the starts, 13 came out over 14 kJ/mol lower with outer waters, which is 2.5 powers of ten in a constant, and 13 as much higher. The largest fall was 25 kJ/mol. Of 925 searches of outer waters on ions that had several, 1 ended over 25 kJ/mol above their middle one, or the lower of two. Such a stray is left out, but wouldn't be noticed in a complex with a ligand, which nearly always has only one. In 189 reactions with no outer waters, ωB97M-V/def2-QZVPPD was 2.9 kJ/mol from the main method on average (4.2% of their free energies' mean size). In 189 reactions with no outer waters, ωB97M-V by Psi4 was 0.9 kJ/mol from the main method on average (1.3% of their free energies' mean size).", "runs": "The runs below include those on rival forms, whose warnings needn't apply to the forms that are used."}, "results": [{"model": "with 12 outer waters", "equation": "[Sn(OH)₂(H₂O)₄]²⁺ + 2 H⁺ + 2 e⁻ ⇌ [Sn(H₂O)₅]²⁺ + H₂O", "known_error": "Against 76 potentials that were measured, or follow from measured constants, ωB97M-V's values with 12 outer waters were 0.20 V off on average (34% of their mean size), with a mean error of +0.12. The other methods' average misses were: PBE0-D3(BJ) 0.19, r²SCAN-D4 0.31, CCSD(T) 0.08 (on 12). Between like-charged cases that differ only in the ion or the ligand, the 104 changes were off by 35% of their measured mean size, and 96% of the 83 of 0.2 V or more had the right sign. Within one oxidation state, the 46 changes were off by 14% of their measured mean size, and 100% of the 35 of 0.2 V or more had the right sign. The check of ωB97M-V, whose marks were 0.3 V, 50% and 85%, was passed. For the 7 with this case's charges, the mean error was +0.11, with a standard deviation of 0.21. For the 4 with this ion, the mean error was −0.08. For the 47 with only water's ligands, the mean error was +0.14, with a standard deviation of 0.27.", "scatter": "Independent searches of one solute's outer waters scatter by about 6 kJ/mol, which here is a standard deviation of about 0.03 in the value.", "standard potential against the hydrogen electrode, in V": {"ωB97M-V": 0.16, "PBE0-D3(BJ)": 0.21, "r²SCAN-D4": 0.04, "CCSD(T)": 0.08}, "agreement": "The 4 methods agree in sign, and span 0.17, or 106% of ωB97M-V's value. They share the structures and the model of the water, whose errors aren't in that spread."}, {"model": "with no outer waters", "equation": "[Sn(OH)₂(H₂O)₄]²⁺ + 2 H⁺ + 2 e⁻ ⇌ [Sn(H₂O)₅]²⁺ + H₂O", "known_error": "Against 76 potentials that were measured, or follow from measured constants, ωB97M-V's values with no outer waters were 0.47 V off on average (83% of their mean size), with a mean error of +0.43. The other methods' average misses were: PBE0-D3(BJ) 0.36, r²SCAN-D4 0.27, LC-ωPBE-D3(BJ) 0.44, CCSD(T) 0.29 (on 12). Between like-charged cases that differ only in the ion or the ligand, the 104 changes were off by 29% of their measured mean size, and 99% of the 83 of 0.2 V or more had the right sign. Within one oxidation state, the 46 changes were off by 18% of their measured mean size, and 100% of the 35 of 0.2 V or more had the right sign. The check of ωB97M-V, whose marks were 0.3 V, 50% and 85%, was missed. For the 7 with this case's charges, the mean error was +0.40, with a standard deviation of 0.06. For the 4 with this ion, the mean error was +0.70. For the 47 with only water's ligands, the mean error was +0.43, with a standard deviation of 0.37.", "standard potential against the hydrogen electrode, in V": {"ωB97M-V": 0.52, "PBE0-D3(BJ)": 0.58, "r²SCAN-D4": 0.42, "LC-ωPBE-D3(BJ)": 0.39, "CCSD(T)": 0.44}, "agreement": "The 5 methods agree in sign, and span 0.19, or 37% of ωB97M-V's value. They share the structures and the model of the water, whose errors aren't in that spread.", "in_another_continuum": {"ωB97M-V in C-PCM": 0.58}}], "change_per_unit_of_pH_V": -0.059, "free_energy's_parts_kJ_per_mol, with H₂ as the reductant": {"ωB97M-V energy in a vacuum": -147.1, "ωB97M-V SMD solvation": 37.4, "B3LYP-D4 nuclear motion, with spin and symmetry": 9.1, "total with no outer waters": -100.6, "ωB97M-V change to the model with outer waters": 69.3, "total with 12 outer waters": -31.2}, "second_search": {"about": "The species were searched again, with twice the starts and other random numbers, and their outer waters once more. The record's other values are the first search's.", "equation": "[Sn(OH)₂(H₂O)₄]²⁺ + 2 H⁺ + 2 e⁻ ⇌ [Sn(H₂O)₅]²⁺ + H₂O", "ωB97M-V's standard potential against the hydrogen electrode, in V": {"with 12 outer waters": 0.14, "with no outer waters": 0.51}, "ωB97M-V_free_energy_above_the_first_search's_form_with_no_outer_waters_kJ_per_mol": {"[Sn(OH)₂(H₂O)₄]²⁺": 0.0, "[Sn(H₂O)₅]²⁺": 1.6}}, "species": [{"species": "[Sn(OH)₂(H₂O)₄]²⁺", "spin": "singlet", "coordination_number": 6, "shape": "octahedral", "opposite_each_other": ["H₂O and H₂O", "H₂O and H₂O", "OH and OH"], "bonds_to_the_centre": [{"donor": "OH", "B3LYP-D4_lengths_Å": [1.968, 1.969], "ωB97M-V_bond_orders": [0.71, 0.71]}, {"donor": "H₂O", "B3LYP-D4_lengths_Å": [2.165, 2.18, 2.187, 2.193], "ωB97M-V_bond_orders": [0.36, 0.35, 0.34, 0.34]}], "ωB97M-V_charges_e": {"Sn": 2.05, "OH, on average": -0.49, "H₂O, on average": 0.23}, "most_positive_proton": {"on": "O", "ωB97M-V_charge_e": 0.46, "B3LYP-D4_bond_length_Å": 0.975}, "ωB97M-V_levels_eV": {"highest filled": -11.912, "lowest empty": -0.281}, "ωB97M-V_dipole_D": 7.34, "ωB97M-V_SMD_solvation_energy_kJ_per_mol": -985.7, "CCSD_T1_diagnostic": 0.0128, "B3LYP-D4_zero_point_energy_kJ_per_mol": 330.6, "symmetry_number": 8, "searched": {"relaxations by the learned potential": 264, "constitutions ranked by DFT": 7, "forms that DFT began to relax": 6}, "other_forms": [{"form": "[Sn(OH)₂(H₂O)₅]²⁺", "spin": "singlet", "shape": "pentagonal bipyramidal", "donors": {"OH": 2, "H₂O": 5}, "free_energy_above_it_with_no_outer_waters_kJ_per_mol": {"ωB97M-V": 10.8, "PBE0-D3(BJ)": 15.4, "r²SCAN-D4": 8.3, "LC-ωPBE-D3(BJ)": 19.0}}], "B3LYP-D4_harmonic_wavenumbers_cm⁻¹": "55i 55 95 104 123 135 146 148 154 161 176 188 193 210 225 340 352 365 379 452 466 483 490 582 646 714 738 748 766 928 954 1575 1578 1586 1588 3686 3693 3697 3700 3758 3759 3763 3768 3771 3772", "B3LYP-D4_atoms_Å": "Sn 0.000 0.000 0.000; O 1.148 0.881 1.334; O 1.596 0.052 -1.493; O -1.225 -0.702 -1.371; O -0.668 1.969 -0.606; O -1.590 0.032 1.491; O 0.559 -2.014 0.662; H 1.995 0.414 1.439; H 1.570 -0.630 -2.190; H 2.514 0.095 -1.165; H -1.465 -1.629 -1.203; H -0.036 2.708 -0.524; H -1.099 2.048 -1.477; H -2.362 -0.544 1.339; H -1.330 -0.073 2.425; H 1.231 -2.071 1.368; H 0.815 -2.660 -0.024", "forms_compared_with_outer_waters": {"about": "Each is from its own search, and as DFT left it. Their free energies are by ωB97M-V and the learned potential's vibrations, and are unsure by about 10 kJ/mol. ", "forms": [{"form": "[Sn(OH)₂(H₂O)₄]²⁺", "spin": "singlet", "shape": "octahedral", "donors": {"OH": 2, "H₂O": 4}, "free_energy_kJ_per_mol": 0}, {"form": "[Sn(OH)₂(H₂O)₅]²⁺", "spin": "singlet", "shape": "pentagonal bipyramidal", "donors": {"OH": 2, "H₂O": 5}, "free_energy_kJ_per_mol": 34}]}, "its_clusters_with_outer_waters": [{"hydrogen_bonds_given_to_the_outer_waters": 10, "hydrogen_bonds_taken_from_them": 4, "ωB97M-V_charge_on_them_e": 0.68, "B3LYP-D4_bonds_to_the_centre_Å": {"OH": [1.996, 2.016], "H₂O": [2.133, 2.138, 2.158, 2.163]}, "ωB97M-V_chemical_potential_less_that_with_no_outer_waters_kJ_per_mol": -77.8}, {"hydrogen_bonds_given_to_the_outer_waters": 10, "hydrogen_bonds_taken_from_them": 4, "ωB97M-V_charge_on_them_e": 0.66, "B3LYP-D4_bonds_to_the_centre_Å": {"OH": [2.021, 2.026], "H₂O": [2.099, 2.123, 2.143, 2.156]}, "ωB97M-V_chemical_potential_less_that_with_no_outer_waters_kJ_per_mol": -82.0}], "the_first_cluster's_B3LYP-D4_atoms_Å": "Sn 0.000 0.000 0.000; O 1.317 0.872 1.221; O 1.250 0.310 -1.737; O -1.350 -0.745 -1.299; O -0.881 1.946 -0.309; O -1.311 -0.442 1.624; O 1.009 -1.858 0.320; H 1.360 1.840 1.077; H 1.053 -0.345 -2.459; H 2.240 0.271 -1.538; H -2.029 -1.291 -0.843; H -0.200 2.678 -0.249; H -1.397 2.008 -1.168; H -1.986 -1.132 1.362; H -0.847 -0.770 2.480; H 1.992 -1.769 0.528; H 0.903 -2.566 -0.423; O 0.136 -3.743 2.262; H 0.854 -4.340 2.523; H 0.544 -3.103 1.640; O -2.913 -2.224 0.471; H -3.869 -2.328 0.591; H -2.527 -3.132 0.380; O 3.522 3.084 -1.061; H 3.543 3.316 -2.002; H 3.663 2.112 -1.036; O -1.481 -4.508 0.163; H -0.936 -4.430 0.982; H -1.875 -5.394 0.185; O 3.776 0.284 -1.059; H 4.409 -0.058 -1.709; H 3.814 -0.334 -0.289; O -0.132 -1.360 3.730; H 0.796 -1.026 3.689; H -0.062 -2.297 3.444; O 0.654 -3.668 -1.442; H -0.179 -4.054 -1.089; H 0.418 -3.164 -2.251; O 0.177 -1.638 -3.301; H -0.598 -1.382 -2.739; H -0.107 -1.554 -4.224; O -2.321 1.547 -2.477; H -2.097 0.610 -2.266; H -1.899 1.728 -3.331; O 2.431 -0.393 3.241; H 2.031 0.209 2.552; H 2.887 0.181 3.874; O 3.528 -1.508 1.011; H 3.356 -1.174 1.926; H 4.095 -2.290 1.101; O 1.170 3.508 0.186; H 1.155 4.383 0.601; H 2.022 3.440 -0.323"}, {"species": "[Sn(H₂O)₅]²⁺", "spin": "singlet", "coordination_number": 5, "shape": "irregular, and nearest to square pyramidal", "bonds_to_the_centre": [{"donor": "H₂O", "B3LYP-D4_lengths_Å": [2.319, 2.481, 2.482, 2.491, 2.507], "ωB97M-V_bond_orders": [0.33, 0.26, 0.25, 0.25, 0.25]}], "ωB97M-V_charges_e": {"Sn": 1.26, "H₂O, on average": 0.15}, "most_positive_proton": {"on": "O", "ωB97M-V_charge_e": 0.44, "B3LYP-D4_bond_length_Å": 0.973}, "ωB97M-V_levels_eV": {"highest filled": -10.221, "lowest empty": 0.489}, "ωB97M-V_dipole_D": 5.11, "ωB97M-V_SMD_solvation_energy_kJ_per_mol": -917.5, "CCSD_T1_diagnostic": 0.0118, "B3LYP-D4_zero_point_energy_kJ_per_mol": 315.7, "symmetry_number": 4, "searched": {"relaxations by the learned potential": 264, "constitutions ranked by DFT": 10, "forms that DFT began to relax": 6}, "other_forms": [{"form": "[Sn(H₂O)₆]²⁺", "spin": "singlet", "shape": "pentagonal pyramidal", "donors": {"H₂O": 6}, "free_energy_above_it_with_no_outer_waters_kJ_per_mol": {"ωB97M-V": 6.6, "PBE0-D3(BJ)": 8.4, "r²SCAN-D4": 5.4, "LC-ωPBE-D3(BJ)": 10.0}}, {"form": "[Sn(H₂O)₄]²⁺", "spin": "singlet", "shape": "seesaw", "donors": {"H₂O": 4}, "free_energy_above_it_with_no_outer_waters_kJ_per_mol": {"ωB97M-V": 3.4, "PBE0-D3(BJ)": 4.0, "r²SCAN-D4": 6.8, "LC-ωPBE-D3(BJ)": -0.4}}], "B3LYP-D4_harmonic_wavenumbers_cm⁻¹": "79i 11 47 68 77 85 93 109 116 142 151 162 191 204 207 238 270 387 391 394 428 487 511 532 552 562 678 1564 1570 1577 1577 1594 3717 3735 3736 3737 3739 3794 3814 3815 3816 3817", "B3LYP-D4_atoms_Å": "Sn 0.000 0.000 0.000; O -1.956 -0.804 1.299; O -0.844 1.797 1.198; O 1.048 -0.254 2.245; O -1.853 0.934 -1.359; O 1.454 1.979 -0.505; H -1.722 -1.463 1.975; H -2.636 -1.230 0.749; H -0.200 2.301 1.725; H -1.544 1.520 1.815; H 1.131 0.569 2.756; H 1.946 -0.626 2.207; H -1.738 0.793 -2.314; H -1.982 1.892 -1.252; H 1.675 2.553 0.248; H 2.310 1.715 -0.884", "forms_compared_with_outer_waters": {"about": "Each is from its own search, and as DFT left it. Their free energies are by ωB97M-V and the learned potential's vibrations, and are unsure by about 10 kJ/mol. ", "forms": [{"form": "[Sn(H₂O)₅]²⁺", "spin": "singlet", "shape": "square pyramidal", "donors": {"H₂O": 5}, "free_energy_kJ_per_mol": 0}, {"form": "[Sn(H₂O)₆]²⁺", "spin": "singlet", "shape": "pentagonal pyramidal", "donors": {"H₂O": 6}}]}, "its_clusters_with_outer_waters": [{"hydrogen_bonds_given_to_the_outer_waters": 8, "hydrogen_bonds_taken_from_them": 2, "ωB97M-V_charge_on_them_e": 0.56, "B3LYP-D4_bonds_to_the_centre_Å": {"H₂O": [2.218, 2.295, 2.387, 2.653, 2.821]}, "ωB97M-V_chemical_potential_less_that_with_no_outer_waters_kJ_per_mol": -32.2}, {"hydrogen_bonds_given_to_the_outer_waters": 9, "hydrogen_bonds_taken_from_them": 3, "ωB97M-V_charge_on_them_e": 0.55, "B3LYP-D4_bonds_to_the_centre_Å": {"H₂O": [2.281, 2.332, 2.442, 2.587, 2.758]}, "ωB97M-V_chemical_potential_less_that_with_no_outer_waters_kJ_per_mol": -6.0}, {"hydrogen_bonds_given_to_the_outer_waters": 9, "hydrogen_bonds_taken_from_them": 2, "ωB97M-V_charge_on_them_e": 0.58, "B3LYP-D4_bonds_to_the_centre_Å": {"H₂O": [2.224, 2.322, 2.39, 2.698, 2.752]}, "ωB97M-V_chemical_potential_less_that_with_no_outer_waters_kJ_per_mol": -17.1}, {"hydrogen_bonds_given_to_the_outer_waters": 10, "hydrogen_bonds_taken_from_them": 2, "ωB97M-V_charge_on_them_e": 0.6, "B3LYP-D4_bonds_to_the_centre_Å": {"H₂O": [2.259, 2.321, 2.441, 2.565, 2.777]}, "ωB97M-V_chemical_potential_less_that_with_no_outer_waters_kJ_per_mol": -20.9}, {"hydrogen_bonds_given_to_the_outer_waters": 10, "hydrogen_bonds_taken_from_them": 2, "ωB97M-V_charge_on_them_e": 0.63, "B3LYP-D4_bonds_to_the_centre_Å": {"H₂O": [2.229, 2.364, 2.514, 2.525, 2.742]}, "ωB97M-V_chemical_potential_less_that_with_no_outer_waters_kJ_per_mol": -21.6}], "the_first_cluster's_B3LYP-D4_atoms_Å": "Sn 0.000 0.000 0.000; O -2.295 -0.341 1.286; O -0.314 1.848 1.186; O 1.271 -0.522 2.464; O -1.502 0.962 -1.444; O 1.677 1.394 -0.971; H -2.000 -0.628 2.188; H -2.770 -1.097 0.906; H 0.281 2.643 1.126; H -0.699 1.842 2.103; H 1.818 0.229 2.822; H 1.871 -1.280 2.393; H -1.157 1.160 -2.359; H -1.976 1.794 -1.131; H 1.376 2.186 -1.489; H 2.326 1.738 -0.303; O 0.799 3.512 3.984; H 0.802 4.066 4.779; H -0.068 3.042 3.973; O 1.168 4.090 1.319; H 1.094 4.074 2.301; H 2.052 3.714 1.109; O -2.773 3.139 -0.625; H -3.075 2.888 0.277; H -2.061 3.808 -0.507; O 2.682 1.586 3.359; H 2.065 2.280 3.693; H 3.344 1.423 4.072; O -3.566 2.049 1.828; H -3.264 1.140 1.592; H -4.516 1.975 2.004; O 0.849 3.531 -2.436; H 0.308 4.111 -1.840; H 1.551 4.094 -2.797; O -1.126 -0.742 3.689; H -1.219 -1.456 4.338; H -0.194 -0.775 3.351; O -1.453 1.981 3.632; H -1.420 1.022 3.854; H -2.330 2.126 3.213; O -0.564 1.677 -3.857; H 0.056 1.041 -4.246; H 0.000 2.396 -3.484; O -0.605 4.879 -0.575; H -0.720 5.839 -0.632; H 0.022 4.720 0.173; O 3.340 2.453 0.895; H 3.238 2.094 1.816; H 4.287 2.599 0.754; O 4.541 1.133 5.337; H 4.387 0.305 5.820; H 5.446 1.049 4.995"}], "run_times": ["a search by a learned potential (OrbMol-v2, with a cheap continuum), with single points by B3LYP-D4 in C-PCM water in PySCF, 3 runs (3 to 20 atoms): 18 to 232 s each on 8 vCPUs (AMD EPYC).", "relaxation of the likeliest forms by B3LYP-D4 in C-PCM water, in PySCF, 6 runs (13 to 20 atoms): 118 to 851 s each on 8 vCPUs (AMD EPYC, Intel Xeon).", "a search by a learned potential (OrbMol-v2, with a cheap continuum), with single points and forces by B3LYP-D4 in C-PCM water in PySCF, 2 runs (19 to 20 atoms): 152 to 189 s each on 8 vCPUs (AMD EPYC, Intel Xeon).", "relaxation of the likeliest forms by B3LYP-D4 in C-PCM water, in PySCF (3 atoms): 17 s on 4 vCPUs (AMD EPYC).", "vibrations by B3LYP-D4 in C-PCM water, in PySCF, 4 runs (2 to 13 atoms): 5 to 442 s each on 4 vCPUs (AMD EPYC).", "def2-TZVPD single points in PySCF, in four functionals in SMD water, and in ωB97M-V also in C-PCM and a vacuum, 18 runs (2 to 20 atoms): 5 to 471 s each on 4 vCPUs (AMD EPYC, Intel Xeon).", "vibrations by B3LYP-D4 in C-PCM water, in PySCF, 8 runs (16 to 20 atoms): 189 to 500 s each on 16 vCPUs (AMD EPYC, Intel Xeon).", "a search of outer waters by a learned potential (OrbMol-v2, with a cheap continuum), 15 runs (52 to 56 atoms): 580 to 1,358 s each on 32 vCPUs (AMD EPYC, Intel Xeon).", "relaxation with outer waters by B3LYP-D4 in C-PCM water, in PySCF, 15 runs (52 to 56 atoms): 406 to 1,305 s each on 16 vCPUs (AMD EPYC, Intel Xeon).", "def2-TZVPD single points in PySCF, in three functionals in SMD water, 15 runs (52 to 56 atoms): 682 to 1,747 s each on 16 vCPUs (AMD EPYC, Intel Xeon).", "vibrations with outer waters by B3LYP-D4 in C-PCM water, in PySCF, 18 runs (52 to 53 atoms): 1,207 to 2,441 s each on 32 vCPUs (AMD EPYC, Intel Xeon).", "a search by a learned potential (OrbMol-v2, with a cheap continuum), with single points by B3LYP-D4 in C-PCM water in PySCF, 2 runs (19 to 20 atoms): 227 to 232 s each on 16 vCPUs (AMD EPYC).", "a search by a learned potential (OrbMol-v2, with a cheap continuum), with single points and forces by B3LYP-D4 in C-PCM water in PySCF, 2 runs (19 to 20 atoms): 185 to 252 s each on 16 vCPUs (AMD EPYC).", "relaxation by B3LYP-D4 in C-PCM water, in PySCF (2 atoms): 17 s on 4 vCPUs (AMD EPYC)."]}